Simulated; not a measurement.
{"formula": "AuZnAl", "space_group": "Fddd", "property": "plasma frequency and Fermi velocity", "method": {"name": "r²SCAN", "program": "The DFT code and BoltzTraP2 26.3.1", "known_error": "In our tests on 28 metals, its plasma frequencies missed the measured ones by 13% in the median and were mostly too high, most of all in the magnets Fe and FeSn, at 1.7 and 2.6 times the measured."}, "notes": ["BoltzTraP2 interpolated the bands from 3042 irreducible k-points. The sums over the Fermi surface are at 300 K, without spin–orbit coupling. The plasma frequency is Drude's, unscreened. All electrons are taken to have one mean free path λ, which isn't calculated. Correlations that make electrons heavier are left out."], "values": {"plasma_frequency_eV": 6.84, "rms_fermi_velocity_1e5_m_per_s": 9.94, "resistivity_times_mean_free_path_1e-16_ohm_m2": 11.1, "lowest_plasma_frequency_eV": 6.29, "highest_plasma_frequency_eV": 7.32, "resistivity_times_mean_free_path_along_best_axis_1e-16_ohm_m2": 9.87, "resistivity_times_mean_free_path_along_worst_axis_1e-16_ohm_m2": 13.0}, "structure": {"origin_choice": 2, "cell": {"a": 8.525, "b": 8.592, "c": 11.884}, "sites": [["Au", "16f", 0.125, 0.3667, 0.125], ["Zn", "16g", 0.125, 0.125, 0.5059], ["Al", "16g", 0.125, 0.125, 0.2532]], "relaxed_in": "r²SCAN", "starting_structure": "a calculated one from the Alexandria database"}, "ground_state": {"method": "r²SCAN", "program": "dft", "energy_above_hull_meV_per_atom": 33, "magnetic_order": "none"}, "notes_on_the_results": {"notes": ["The plasma frequency is 7.32 eV along b, 6.86 along a and 6.29 along c, with a root mean square of 6.84. On their own k-mesh, these sums have 0.33 states per eV and atom at the Fermi level.", "The resistivity times λ is 9.87 × 10⁻¹⁶ Ω m² along b, 10.7 along a and 13.0 along c, with a harmonic mean of 11.1."]}, "run_times": {"this_property": ["r²SCAN single point with band energies, 11 runs (12 atoms, 200 k-points): from 11 s (bands at 79 k-points) to 32 s (bands at 1,136 k-points) on 16 vCPUs (AMD EPYC), summing to 4.2 min.", "BoltzTraP2, band interpolation and Boltzmann transport, 5 runs (12 atoms): from 12 s (7 bands, 512 irreducible k-points) to 75 s (7 bands, 3,042 irreducible k-points) on 4 vCPUs (AMD EPYC), summing to 2.2 min.", "Together these used 76 vCPU-minutes."]}}